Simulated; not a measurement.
{"material": "amorphous Zr₃₇La₃₆Hf₂₇ oxide", "nominal_atomic_percent": {"Hf": 9.57, "La": 12.77, "O": 64.54, "Zr": 13.12}, "how_its_cells_were_made": "The learned potential PET-MAD-S 1.6 cooled 6 melts of about 99 atoms (starting temperature 4200 to 4500 K) at 92 to 98 K/ps, with its pressure corrected to DFT's, to 45% of their starting temperature, and then to 300 K in a few ps. VASP, in r²SCAN+rVV10 without spin, then relaxed each glass's atoms and volume at 0 K. Springs kept the hot anions from pairing. So fast a quench leaves more disorder than a real glass has, and the composition may really crystallise or unmix.", "cell": "Number 4 of 6. One cell's values scatter about the glass's.", "atoms_in_the_cell": {"Hf": 9, "La": 12, "O": 62, "Zr": 13}, "structure": {"method": "A learned potential's quench, last relaxed in r²SCAN+rVV10 by our DFT code.", "cubic_cell_side_angstrom": 11.031, "positions_angstrom": {"Hf": [[3.79, 7.97, 7.18], [6.69, 9.25, 7.57], [5.23, 7.33, 4.31], [2.53, 3.08, 1.67], [2.08, 7.52, 3.08], [2.22, 2.73, 8.34], [7.94, 3.45, 9.5], [7.47, 6.72, 9.52], [9.82, 7.82, 5.45]], "La": [[4.16, 10.81, 2.49], [7.82, 2.18, 2.22], [1.75, 5.34, 5.91], [8.27, 10.79, 10.61], [5.13, 4.69, 7.49], [5.08, 1.52, 10.33], [8.0, 8.18, 2.28], [5.49, 5.63, 1.32], [10.96, 10.76, 2.39], [10.41, 0.86, 6.98], [5.14, 3.33, 4.36], [9.05, 4.08, 5.75]], "O": [[4.11, 1.85, 1.37], [8.48, 8.26, 7.18], [6.68, 7.48, 0.39], [4.91, 1.98, 6.53], [1.64, 1.43, 2.68], [9.77, 9.15, 0.83], [9.15, 3.67, 3.39], [9.6, 10.46, 8.7], [0.3, 3.29, 5.18], [3.23, 0.21, 4.89], [1.0, 0.23, 0.33], [3.36, 0.93, 8.77], [2.06, 2.73, 10.66], [0.41, 0.29, 4.75], [8.74, 2.41, 7.84], [1.92, 1.36, 6.72], [4.0, 7.14, 2.76], [0.3, 8.35, 4.19], [4.76, 9.32, 8.46], [5.94, 6.89, 8.3], [6.04, 10.43, 0.49], [8.46, 5.19, 8.29], [2.61, 9.64, 7.1], [6.95, 4.99, 10.43], [10.77, 6.68, 7.18], [4.11, 7.12, 10.6], [1.55, 7.75, 1.23], [9.91, 3.73, 10.1], [8.37, 10.79, 2.7], [6.15, 3.75, 2.4], [0.69, 4.06, 7.93], [1.24, 5.75, 3.54], [5.5, 8.24, 6.14], [8.34, 0.88, 5.64], [3.54, 10.09, 10.88], [3.01, 3.71, 6.68], [9.55, 7.18, 9.68], [9.71, 6.03, 4.61], [0.83, 5.98, 10.18], [5.84, 9.26, 3.5], [8.4, 8.82, 4.55], [7.2, 8.85, 9.51], [3.66, 4.02, 9.25], [3.25, 4.85, 0.94], [0.81, 8.88, 9.62], [10.97, 9.36, 6.54], [4.67, 5.64, 5.33], [6.06, 1.1, 3.62], [6.22, 2.89, 8.62], [0.63, 1.38, 9.02], [6.67, 6.54, 3.28], [6.79, 0.19, 8.56], [0.47, 3.65, 1.53], [2.9, 3.4, 3.71], [9.76, 1.3, 0.95], [2.83, 7.78, 5.28], [2.22, 9.58, 3.19], [6.91, 3.53, 5.95], [6.02, 10.73, 6.22], [9.84, 6.42, 1.59], [2.99, 6.37, 7.99], [7.4, 2.05, 10.87]], "Zr": [[2.85, 5.67, 10.14], [5.22, 8.85, 10.47], [10.27, 8.66, 8.31], [10.54, 4.96, 2.8], [1.92, 10.61, 9.84], [1.73, 1.99, 4.67], [0.1, 2.27, 10.9], [3.92, 0.32, 6.81], [10.5, 5.34, 8.8], [10.92, 7.59, 0.28], [6.91, 1.58, 7.02], [7.2, 10.63, 4.35], [1.62, 9.71, 5.22]]}}, "density": {"method": "The volume that VASP's r²SCAN+rVV10 gave after the learned potential's quench.", "known_error": "It was 4% from the measured density (root mean square) in 45 oxide glasses and dense films.", "g_per_cm3": 6.74}, "thermal_conductivity": {"method": "Calculated by the harmonic theory of Allen and Feldman, in r²SCAN+rVV10 without spin, by our plane-wave PAW DFT code. That relaxed the cell's atoms again at its volume, to 0.003 eV/Å, and found its force constants by perturbation theory, at 500 eV and Γ. They were interpolated to 4×4×4 wavevectors, with the long-ranged forces of the Born charges. A mode's diffusivity sums its couplings to the others by the heat flux, and we gave that sum's delta function a Gaussian's standard deviation of 1 meV, which is four spacings of the lower half of the modes. The modes have Bose–Einstein statistics, and the structure is frozen at every temperature. Anharmonicity, the long free paths of sound waves, any electrons' heat and a film's interfaces are left out.", "known_error": "It usually reads low, and it failed its check on films. For about 55 bulk oxide glasses at room temperature, it gave a median 0.8 of the measured value, and 0.65 to 1.1 for eight in ten. About a quarter of those were measured as diffusivities, which we multiplied by our own heat capacities. For 19 oxide and nitride films the median was 0.8 too, but that range was 0.5 to 1.6, and it predicted the changes between one laboratory's films no better than assuming none. In–Zn and In–Ga–Zn oxides read 0.45 to 0.75, and no oxide of Hf or Zr could be checked. Other temperatures are nearly unchecked, and the cold values can be much lower still, as Si₃N₄'s was at 100 K.", "at_300_k_w_per_m_k": 0.821, "along_x_y_and_z_at_300_k_w_per_m_k": [0.786, 0.852, 0.825], "by_temperature_w_per_m_k": {"100 K": 0.433, "150 K": 0.586, "200 K": 0.695, "250 K": 0.769, "300 K": 0.821, "400 K": 0.883, "500 K": 0.917, "600 K": 0.936}}, "dielectric_response": {"method": "Perturbation theory in r²SCAN+rVV10 by our DFT code, on a shifted 2×2×2 mesh, with the ions' part from the harmonic modes at Γ. One soft mode can dominate that part in a cell.", "known_error": "These weren't themselves checked against measurements. In 356 oxide cells both constants were a median 2% above those of a method in VASP, whose static constant erred by about 25% against measured oxides. That one was 1.6 to 1.8 times too high for five of nine films with much La or Zr, and only 0.4 to 0.6 of the four highest measured constants, those of Nb₂O₅, SrTa₂O₆, LaLuO₃ and a bismuth borate.", "electronic_dielectric_constant": 4.38, "static_dielectric_constant": 25.7, "mean_born_charges_e": {"Hf": 4.88, "La": 4.28, "O": -2.58, "Zr": 4.98}}, "run_times": ["r²SCAN+rVV10 relaxation, perturbation theory with a field and Allen–Feldman sums in our DFT code (96 atoms): 669 s on 16 vCPUs (AMD EPYC)."]}